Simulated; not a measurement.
{"formula": "Sr5Pt4", "space_group": "Pnma", "property": "Bader charges", "method": {"name": "r²SCAN, with Bader's analysis of the density", "program": "our DFT code", "known_error": "In our tests on over 100 crystals, our DFT code's and VASP's mean charges of an element differed by 0.01 e in the median, and by about 0.3 e at most, in perchlorates, where our DFT code's match a calculation with all the electrons."}, "notes": ["Sites are numbered by element in the order of the structure's list, and are given only where an element's atoms differ by 0.05 e or more.", "A Bader charge is not an oxidation state: in a salt it's usually smaller, and in an alloy it also counts how the atoms share the space.", "Our own script averages the atoms' charges, and gives any maximum of the density on a bond between two like atoms of a non-metal or metalloid to those atoms.", "Electrons between the atoms, as in an electride, count as an atom's unless the density has a maximum there.", "The values leave out spin–orbit coupling."], "structure": {"cell": {"a": 7.931, "b": 15.611, "c": 8.101}, "sites": [["Sr", "4c", 0.1569, 0.25, 0.0095], ["Sr", "8d", 0.0252, 0.5996, 0.6828], ["Sr", "8d", 0.1803, 0.6203, 0.174], ["Pt", "4c", 0.0294, 0.25, 0.6074], ["Pt", "4c", 0.2691, 0.25, 0.3718], ["Pt", "8d", 0.1494, 0.0431, 0.9763]], "relaxed_in": "r²SCAN", "starting_structure": "a calculated one from the Materials Project"}, "values": {"mean_charges_e": {"Sr": 1.32, "Pt": -1.66}, "charges_of_unlike_sites_e": {"Pt1": -1.61, "Pt2": -1.6, "Pt3": -1.7}, "mean_basin_volumes_Å3": {"Sr": 20.1, "Pt": 37.6}}, "ground_state": {"method": "r²SCAN", "program": "our DFT code", "energy_above_hull_meV_per_atom": 0, "magnetic_order": "none"}, "run_times": {"this_property": ["Our DFT code, r²SCAN single point with Bader charges (36 atoms, 100 k-points): 60 s on 16 vCPUs (AMD EPYC)."]}}